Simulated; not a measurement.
{"material": "amorphous Hf₄₀Si₃₄Al₂₆ oxynitride with 50% N", "nominal_atomic_percent": {"Al": 10.42, "Hf": 16.03, "N": 29.97, "O": 29.97, "Si": 13.62}, "how_its_cells_were_made": "The learned potential PET-MAD-S 1.6 cooled 6 melts of about 101 atoms (starting temperature 4200 to 4500 K) at 93 to 99 K/ps, with its pressure corrected to DFT's, to 45% of their starting temperature, and then to 300 K in a few ps. VASP, in r²SCAN+rVV10 without spin, then relaxed each glass's atoms and volume at 0 K. Springs kept the hot anions from pairing. So fast a quench leaves more disorder than a real glass has, and the composition may really crystallise or unmix.", "cell": "Number 1 of 6. One cell's values scatter about the glass's.", "atoms_in_the_cell": {"Al": 10, "Hf": 16, "N": 30, "O": 30, "Si": 14}, "structure": {"method": "A learned potential's quench, last relaxed in r²SCAN+rVV10 by our DFT code.", "cubic_cell_side_angstrom": 10.621, "positions_angstrom": {"Al": [[8.23, 0.26, 5.32], [9.24, 5.58, 1.22], [10.41, 4.02, 9.92], [5.5, 1.37, 2.11], [10.37, 7.7, 3.1], [1.42, 2.37, 5.62], [5.19, 9.09, 4.13], [5.17, 4.72, 7.6], [4.31, 0.78, 9.29], [5.77, 9.64, 6.94]], "Hf": [[9.71, 4.38, 4.19], [4.68, 9.49, 1.12], [0.17, 8.39, 6.64], [3.41, 8.23, 6.74], [0.25, 10.36, 4.21], [7.22, 4.15, 9.78], [0.69, 5.14, 6.85], [6.09, 6.74, 1.42], [8.52, 9.85, 2.23], [8.41, 6.18, 7.56], [7.22, 0.62, 10.3], [9.18, 2.23, 1.99], [4.02, 4.51, 1.93], [9.14, 2.45, 7.61], [2.16, 6.74, 4.41], [3.81, 0.86, 4.79]], "N": [[5.83, 0.47, 8.18], [9.23, 0.62, 0.55], [0.0, 9.38, 2.24], [9.07, 4.36, 8.56], [8.05, 3.64, 3.14], [6.04, 4.41, 0.94], [2.76, 9.04, 1.61], [5.18, 0.81, 0.34], [4.2, 7.45, 4.71], [9.03, 0.64, 3.65], [6.88, 9.47, 5.36], [7.66, 7.99, 8.67], [7.94, 6.61, 0.53], [0.77, 8.34, 4.64], [7.71, 1.62, 6.44], [5.1, 8.04, 7.67], [10.42, 6.76, 8.11], [2.71, 2.66, 4.25], [8.64, 8.26, 3.56], [1.81, 7.68, 10.15], [4.2, 9.85, 5.85], [5.76, 5.53, 3.18], [1.88, 6.8, 6.48], [0.19, 2.94, 3.09], [5.85, 8.44, 2.46], [4.67, 0.09, 3.11], [1.2, 10.49, 10.47], [2.44, 3.62, 6.57], [6.43, 5.71, 8.52], [4.8, 4.86, 5.79]], "O": [[7.82, 2.23, 9.39], [6.83, 6.71, 5.33], [3.79, 4.61, 8.67], [0.28, 2.51, 0.11], [3.24, 5.01, 3.77], [5.3, 2.95, 2.88], [3.61, 9.77, 9.59], [0.04, 5.69, 0.04], [1.37, 6.91, 2.35], [1.68, 9.2, 7.91], [1.2, 4.04, 8.71], [9.82, 10.17, 5.98], [5.39, 7.73, 10.36], [8.91, 3.96, 0.59], [9.75, 5.94, 2.85], [2.64, 3.15, 1.58], [3.65, 6.37, 1.25], [5.02, 1.94, 5.93], [9.29, 5.2, 6.0], [3.16, 2.01, 8.77], [7.53, 9.3, 0.34], [7.22, 1.13, 1.77], [10.45, 2.94, 6.09], [6.06, 3.23, 7.97], [10.23, 1.11, 8.58], [1.64, 0.78, 2.53], [8.91, 7.74, 6.2], [9.88, 8.21, 10.28], [1.68, 0.64, 5.38], [0.92, 5.13, 4.78]], "Si": [[0.27, 7.05, 9.71], [1.38, 10.07, 1.51], [6.16, 1.81, 7.11], [2.72, 3.48, 8.29], [5.36, 6.14, 4.75], [6.54, 4.09, 2.63], [6.06, 7.37, 8.86], [2.05, 9.32, 9.52], [3.44, 4.01, 5.15], [10.55, 0.99, 10.17], [8.26, 8.02, 10.22], [1.77, 2.48, 2.77], [7.82, 8.04, 5.0], [2.37, 7.43, 1.16]]}}, "density": {"method": "The volume that VASP's r²SCAN+rVV10 gave after the learned potential's quench.", "known_error": "It was 4% from the measured density (root mean square) in 45 oxide glasses and dense films.", "g_per_cm3": 6.13}, "thermal_conductivity": {"method": "Calculated by the harmonic theory of Allen and Feldman, in r²SCAN+rVV10 without spin, by our plane-wave PAW DFT code. That relaxed the cell's atoms again at its volume, to 0.003 eV/Å, and found its force constants by perturbation theory, at 500 eV and Γ. They were interpolated to 4×4×4 wavevectors, with the long-ranged forces of the Born charges. A mode's diffusivity sums its couplings to the others by the heat flux, and we gave that sum's delta function a Gaussian's standard deviation of 1.5 meV, which is four spacings of the lower half of the modes. The modes have Bose–Einstein statistics, and the structure is frozen at every temperature. Anharmonicity, the long free paths of sound waves, any electrons' heat and a film's interfaces are left out.", "known_error": "It usually reads low, and it failed its check on films. For about 55 bulk oxide glasses at room temperature, it gave a median 0.8 of the measured value, and 0.65 to 1.1 for eight in ten. About a quarter of those were measured as diffusivities, which we multiplied by our own heat capacities. For 19 oxide and nitride films the median was 0.8 too, but that range was 0.5 to 1.6, and it predicted the changes between one laboratory's films no better than assuming none. In–Zn and In–Ga–Zn oxides read 0.45 to 0.75, and no oxide of Hf or Zr could be checked. Other temperatures are nearly unchecked, and the cold values can be much lower still, as Si₃N₄'s was at 100 K.", "at_300_k_w_per_m_k": 0.756, "along_x_y_and_z_at_300_k_w_per_m_k": [0.758, 0.808, 0.702], "by_temperature_w_per_m_k": {"100 K": 0.31, "150 K": 0.463, "200 K": 0.587, "250 K": 0.683, "300 K": 0.756, "400 K": 0.856, "500 K": 0.916, "600 K": 0.954}}, "dielectric_response": {"method": "Perturbation theory in r²SCAN+rVV10 by our DFT code, on a shifted 2×2×2 mesh, with the ions' part from the harmonic modes at Γ. One soft mode can dominate that part in a cell.", "known_error": "These weren't themselves checked against measurements. In 356 oxide cells both constants were a median 2% above those of a method in VASP, whose static constant erred by about 25% against measured oxides. That one was 1.6 to 1.8 times too high for five of nine films with much La or Zr, and only 0.4 to 0.6 of the four highest measured constants, those of Nb₂O₅, SrTa₂O₆, LaLuO₃ and a bismuth borate.", "electronic_dielectric_constant": 4.38, "static_dielectric_constant": 12.8, "mean_born_charges_e": {"Al": 2.78, "Hf": 4.51, "N": -2.68, "O": -2.25, "Si": 3.44}}, "run_times": ["r²SCAN+rVV10 relaxation, perturbation theory with a field and Allen–Feldman sums in our DFT code (100 atoms): 614 s on 16 vCPUs (AMD EPYC)."]}